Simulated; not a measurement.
{"formula": "CsTlHfCl6", "space_group": "P-31c", "property": "orbital make-up of the electronic states", "method": {"name": "r²SCAN+rVV10, with Löwdin's projections of the states", "program": "our DFT code", "known_error": "In our tests on 61 crystals, our DFT code and VASP agreed within 0.05 eV on a centre and 1 point on a share nine times in ten, but another choice of orbitals often changes a share by 10 to 60% of itself, and typically moves a centre by 0.1 eV, or by 0.3 for an early metal's d and 0.7 for a metal's p."}, "notes": ["Our DFT code projects the states on free atoms' orbitals, made orthogonal by Löwdin's method, and our own script averages over energy, so counts and shares are approximate.", "A shell's centre is the mean energy of the middle 80% of its filled states, over all its element's atoms, and its marks are the means around their 10% and 90% points. Its count includes its share of the bonds, so a formally empty shell has one too.", "Energies are from the valence-band top, and states are counted down to −17 eV. A shell may have gaps between its marks, so its centre is a mean and needn't be a level. Weight in a distant band can pull a mark far out, and the centre too.", "The shares of the highest filled and the lowest empty state are means over any states that are degenerate with them. Those within 0.3 eV can differ, since a flatter band nearby can outweigh that state.", "The rest of the states lies in shells that aren't named, such as most elements' outer s, or in no orbital, as between the atoms. Most metals' empty p shells aren't projected on, so their neighbours' counts and shares take in part of that weight.", "The empty d shell of Cs isn't projected on, so the other atoms' shares take in part of that weight.", "These states are calculated without spin–orbit coupling, which would split Cs 5p, Hf 5d and Tl 6p.", "The remaining notes are on the crystal's structure and ground state.", "The gap of a halide in r²SCAN+rVV10 is typically 25 to 35% too narrow, by our tests.", "With spin–orbit coupling a gap in r²SCAN+rVV10 is usually too narrow, so it needn't be nearer the real one than the gap without."], "values": {"filled_shells": {"Cs 5p": {"electrons_per_atom": 6.0, "centre_eV": -6.17, "lower_mark_eV": -6.2, "upper_mark_eV": -5.8}, "Tl 6s": {"electrons_per_atom": 2.0, "centre_eV": -2.53, "lower_mark_eV": -3.9, "upper_mark_eV": 0.0}, "Tl 6p": {"electrons_per_atom": 0.7, "centre_eV": null, "lower_mark_eV": null, "upper_mark_eV": -0.9}, "Hf 5d": {"electrons_per_atom": 2.4, "centre_eV": null, "lower_mark_eV": null, "upper_mark_eV": -1.7}, "Cl 3p": {"electrons_per_atom": 5.5, "centre_eV": -1.52, "lower_mark_eV": -2.9, "upper_mark_eV": -0.5}}, "shares_within_0.3_eV_of_the_valence_band_top_percent": {"Cl 3p": 67, "Tl 6s": 29, "Hf 5d": 2, "the rest": 2}, "shares_within_0.3_eV_of_the_conduction_band_bottom_percent": {"Hf 5d": 73, "Cl 3p": 15, "Tl 6p": 5, "the rest": 7}, "shares_of_the_highest_filled_state_percent": {"Cl 3p": 68, "Tl 6s": 29, "Hf 5d": 2, "the rest": 1}, "shares_of_the_lowest_empty_state_percent": {"Hf 5d": 72, "Cl 3p": 12, "Tl 6p": 9, "the rest": 7}}, "structure": {"cell": {"a": 7.762, "c": 12.079}, "sites": [["Cs", "2b", 0, 0, 0], ["Tl", "2c", "1/3", "2/3", 0.25], ["Hf", "2d", "2/3", "1/3", 0.25], ["Cl", "12i", 0.069, 0.4149, 0.6326]], "relaxed_in": "r²SCAN+rVV10", "starting_structure": "a calculated one from the Alexandria database"}, "ground_state": {"method": "r²SCAN+rVV10", "program": "our DFT code", "energy_above_hull_meV_per_atom": 90, "magnetic_order": "none"}, "notes_on_the_results": {"notes": ["Part of Tl 6p lies far down, among the s bands, which pull its lower mark down to −13.9 eV, and can pull its centre too, which comes out at −4.36 eV, so neither is given as a value.", "Part of Hf 5d lies far down, among the s bands, which pull its lower mark down to −13.8 eV, and can pull its centre too, which comes out at −3.65 eV, so neither is given as a value.", "The highest energy at which Cs 5p holds most of the states is −6.14 eV, and the next band begins 2.15 eV above that."]}, "run_times": {"this_property": ["Our DFT code, r²SCAN+rVV10 single point with density of states (18 atoms, 48 k-points, 405-point k-mesh for the density of states): 16 s on 16 vCPUs (AMD EPYC)."]}}